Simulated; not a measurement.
{"what": "Modifying a surface, as before an etch: O replaced by 2 F, on bare rutile TiO₂(110)", "coverage": "6 exchanges in the cell, which is 5.2 per nm², or 1 for each (1×1) cell of the unreconstructed face", "series": "The coverage changes, through 1, 2, 3, 4, 6 and 9 in the cell.", "method": "Plane-wave PAW DFT in our DFT code, with a smooth cutoff centred on 570 eV, a Γ-centred 2×2 mesh, a dipole correction, and Gaussian smearing of 0.02 eV, extrapolated to zero. Slabs and gases were relaxed in r²SCAN+rVV10. RPBE, rev-vdW-DF2 and HSE06 are single points on the r²SCAN+rVV10 structures and lattice, and of those only rev-vdW-DF2 has dispersion. The cell keeps the untreated lattice, so a modified layer can be strained. Energies have no zero-point, thermal or spin–orbit terms, and none is a barrier. Each slab's energy had a search for lower electronic states, spin-polarised ones included (a lighter one in HSE06). Each gas is the lowest of a few shapes, in each functional's own lowest spin, which needn't be the measured ground state.", "starting_surface": "Ti₃₆H₁₂O₇₈, over 114.8 Å². The slab was cut from the bulk crystal, with 3 trilayers, of which the lowest is held. Its back has split water, which stands in for the crystal below. Binding on this face swings with the number of layers. On the bare slab, split water is bound about 0.1 eV (8%) more strongly than the mean for six and seven layers, and NH₃ within 2% of it. The slab's highest filled level lies in its lower half, about 0.3 eV inside the upper half's gap.", "search": "Basin hopping with short anneals, on the learned potentials PET-MAD-XS and PET-MAD-S (1.6), which have no spin, tried 21,656 structures, with the added atoms on the surface, in its bonds and beneath it. From the lowest, 200 more were tried on another learned potential. The lowest structures from other starting surfaces, at a lower coverage (repeated at other sites) and with other added elements were also tried here, first on a learned potential. The surface's own atoms could move, but none was added or lost beyond the exchange, which fixes only the net composition. A structure didn't count if a molecule had come off, if two like added atoms had bonded, if one lay among the held atoms, or if it stood over 6 Å above the starting top. DFT calculated 21 of them and relaxed 21, with PET-MAD-S choosing the optimiser's steps. The lowest in this cell needn't be the real surface's form, nor one that it can reach.", "known_errors": "This surface's values haven't been checked against measurements. On elemental metals, r²SCAN+rVV10 overbound 14 measured adatoms by a mean 12% of their bonds (0.41 eV), and RPBE erred by 5%. Against nine measured enthalpies of reactions among main-group gases, the bare electronic energies were off by a mean 2% (0.16 eV) in r²SCAN+rVV10, 8% in RPBE, 5% in rev-vdW-DF2 and 2% in HSE06. Against four of tungsten's fluorides, which also lack spin–orbit coupling, r²SCAN+rVV10 overbound by a mean 7% (0.9 eV). Removal energies haven't been checked against measurements, and aren't etch rates. They can jump by several eV between coverages, with how well the hole heals. Of about 1,600 whose remaining atoms another calculation also reached, a fifth were over 10% lower with the rest in its lowest known form. RPBE's removal energies can be far below the others'. In one test each on Si, TiN and HfO₂, relaxing the slabs in RPBE at its own volume raised them by 1, 5 and 19% (up to 0.65 eV), which closed under a fifth of that difference. A second search, twice as hard and from another seed, ended over 0.05 eV a cell above or below the first in 3 of 78 plain overlayers, and in 33 of 76 rebuilt layers. Those 33 differed by a median 3% of the mean reaction energy (0.04 eV), and four by over 10%. On the same structures and one k-point, VASP differed from our DFT code by a mean 0.7% in both 173 reaction energies (0.01 eV) and 100 removal energies (0.03 eV). Lower structures can still have been missed. A rebuilt layer's shift of levels depends on the structure that its search ended in, which all the methods share. In 76 such layers a second search moved it by a mean 22% (0.24 eV) in r²SCAN+rVV10, and by up to 2 eV, with a change of sign. It moved 78 plain overlayers' shifts by a mean 4%, and seven of those by 0.05 to 0.5 eV.", "lowest_structure_in_r²SCAN+rVV10": "Back bonds broken in the cell, besides those of the atoms that were exchanged: 0. Added atoms that lie beneath a neighbour: 2.", "reaction_energies_eV (negative is downhill)": [{"reaction": "O(surface) + 2 HF(g) → 2 F(surface) + H₂O(g)", "mean_from_the_starting_surface": {"r²SCAN+rVV10": -1.56, "RPBE": -1.03, "rev-vdW-DF2": -1.33, "HSE06": -1.27}, "methods_on_its_sign": "they agree", "mean_from_4_to_6_in_the_cell": {"r²SCAN+rVV10": -1.16, "RPBE": -0.73, "rev-vdW-DF2": -0.96, "HSE06": -0.84}}, {"reaction": "O(surface) + F₂(g) → 2 F(surface) + 1/2 O₂(g)", "mean_from_the_starting_surface": {"r²SCAN+rVV10": -4.7, "RPBE": -4.07, "rev-vdW-DF2": -4.33, "HSE06": -4.47}, "methods_on_its_sign": "they agree"}], "taking_off_an_atom": {"about": "The energy to take one atom of the surface into the gas, alone or with ligands from within 5 Å. PET-MAD-S ranked up to 12 unlike atoms that have enough within that reach, mostly with only their own and the nearest others, and DFT relaxed what the easiest of those left behind. That had no further search, so each value is an upper bound on its reaction's energy in this cell. A lone atom was taken from a modified site. Bonds and moves are net changes, since a like atom can drop into the hole. Only these products were tried.", "from_this_surface": [{"leaves_as": "TiF₄(g)", "its_unpaired_electrons_in_r²SCAN+rVV10": 0, "energy_eV": {"r²SCAN+rVV10": 4.12, "RPBE": 0.69, "rev-vdW-DF2": 3.13, "HSE06": 2.74}, "methods_on_the_sign": "they agree", "bonds_cut": {"Ti–O": 4, "Ti–F": 4}, "its_ligands": "It had 2 of its 4 ligands, and took 2 from other atoms.", "atoms_tried": 6, "largest_move_of_the_rest_Å": 0.35}]}, "the_modified_layer": {"about": "All in r²SCAN+rVV10, as means over each group. For the surface's own atoms, two numbers are the values before and after the modification. Bonds are judged by distance. A back bond joins two of the starting surface's atoms, other than H and terminal groups, and counts as broken once it's 25% longer or another atom has gone into it. ICOHP (more negative for a stronger covalent bond, and not a bond energy) and the bond order ICOBI come from our DFT code's own, still provisional projection, and compare only between bonds of the same elements. Bader's charges are left out where their basins are in doubt. Löwdin's depend on the projection, and show only trends.", "added_atoms": [{"atoms": "6 F, bonded to 1 Ti", "height_over_those_Å": 1.74, "Bader_charge_e": -0.57, "Löwdin_charge_e": -0.34, "F–Ti": {"length_Å": 1.745, "ICOHP_eV": -6.63, "ICOBI": 1.0}}, {"atoms": "4 F, bonded to 2 Ti", "height_over_those_Å": 1.26, "Bader_charge_e": -0.7, "Löwdin_charge_e": -0.45, "F–Ti": {"length_Å": 1.975, "range_Å": [1.95, 2.0], "ICOHP_eV": -3.34, "ICOBI": 0.4}}, {"atoms": "2 F, bonded to 3 Ti, with at least one of those over 0.6 Å above it", "height_over_those_Å": 0.19, "Bader_charge_e": -0.79, "Löwdin_charge_e": -0.53, "F–Ti": {"length_Å": 2.149, "range_Å": [2.1, 2.24], "ICOHP_eV": -2.12, "ICOBI": 0.23}}], "lowest_and_highest_added_atom_over_the_starting_top_Å": [-3.23, 0.75], "mean_distance_to_the_nearest_like_added_atom_Å": {"F": 3.1}, "the_surface's_atoms": [{"atoms": "12 Ti, bonded to 1 F of the added atoms", "rise_Å": 0.05, "Bader_charge_e": [2.35, 2.38], "change_of_Löwdin_charge_e": 0.03, "back_bonds_an_atom": {"before": 5.7, "kept": 5.0, "lost_in_the_exchange": 0.7}, "kept_back_bonds": {"to": "O", "length_Å": [1.953, 1.962], "ICOHP_eV": [-4.3, -4.19], "ICOBI": [0.635, 0.618]}}, {"atoms": "4 Ti, bonded to 2 F of the added atoms", "rise_Å": 0.04, "Bader_charge_e": [2.33, 2.39], "change_of_Löwdin_charge_e": 0.06, "back_bonds_an_atom": {"before": 5.5, "kept": 4.0, "lost_in_the_exchange": 1.5}, "kept_back_bonds": {"to": "O", "length_Å": [2.0, 1.931], "ICOHP_eV": [-3.77, -4.49], "ICOBI": [0.547, 0.675]}}], "broken_back_bonds_in_the_cell": 0}, "levels_eV": {"about": "The edges are the highest filled and lowest empty levels on the mesh, from the vacuum over the top face. The whole slab's are often states of its untreated back, so the upper half's take only levels with a third or more of their weight above about the starting slab's middle, and can jump by 1 eV or more as a level crosses that share. They are a thin slab's, which may be surface states, and aren't the bulk's ionisation energy or electron affinity.", "edges": {"r²SCAN+rVV10": {"before": {"whole_slab": [-7.53, -5.29], "upper_half": [-7.93, -5.29]}, "after": {"whole_slab": [-9.14, -6.95], "upper_half": [-9.14, -6.74]}}, "HSE06": {"before": {"whole_slab": [-8.27, -4.87], "upper_half": [-8.65, -4.87]}, "after": {"whole_slab": [-10.03, -6.69], "upper_half": [-10.03, -6.46]}}}, "rise_of_the_vacuum_level_over_the_held_atoms'_potential": {"r²SCAN+rVV10": 1.73, "RPBE": 1.67, "rev-vdW-DF2": 1.61, "HSE06": 1.88}}, "other_structures": {"others_that_r²SCAN+rVV10_relaxed_to_within_0.01_to_0.2_eV_a_cell": 6, "some_with_other_sites_or_bonds (which needn't be the next lowest)": [{"r²SCAN+rVV10_energy_above_this_one_eV_a_cell": 0.06, "added_atoms": "7 F bonded to 2 Ti; 4 F bonded to 1 Ti; 1 F bonded to 2 Ti, with at least one of those over 0.6 Å above it. Broken bonds of the surface's own: 1."}, {"r²SCAN+rVV10_energy_above_this_one_eV_a_cell": 0.48, "added_atoms": "6 F bonded to 1 Ti; 4 F bonded to 2 Ti; 2 F bonded to 3 Ti. Broken bonds of the surface's own: 0."}]}, "structure": {"about": "Relaxed in r²SCAN+rVV10, in Cartesian Å, and without its 54 deepest atoms.", "cell": [[10.972, 0.0, 0.0], [3.312, 10.46, 0.0], [0.0, 0.0, 30.0]], "added": ["F 11.93 8.71 12.83", "F 4.79 3.48 12.83", "F 3.33 10.44 12.72", "F 7.16 5.21 12.72", "F 2.39 1.72 12.70", "F 9.53 6.95 12.70", "F 6.71 0.88 12.02", "F 2.88 6.11 12.02", "F 9.06 2.59 12.01", "F 5.23 7.82 12.01", "F 4.78 3.48 8.85", "F 11.92 8.71 8.85"], "others": ["O 11.45 4.35 12.02", "O 7.62 9.58 12.02", "Ti 4.79 3.48 11.10", "Ti 11.93 8.71 11.10", "Ti 3.33 10.45 10.97", "Ti 7.16 5.22 10.97", "Ti 2.41 1.74 10.96", "Ti 9.55 6.97 10.96", "Ti 8.76 10.40 10.88", "Ti 12.58 5.17 10.88", "Ti 10.33 3.52 10.88", "Ti 6.50 8.75 10.88", "O 10.01 8.88 10.83", "O 2.86 3.65 10.83", "O 11.51 6.83 10.83", "O 4.37 1.60 10.83", "O 5.20 5.37 10.82", "O 9.03 0.14 10.82", "O 2.88 8.53 10.82", "O 6.71 3.30 10.82", "O 11.42 1.89 10.79", "O 7.59 7.12 10.79", "O 9.10 5.05 10.79", "O 5.27 10.28 10.79", "Ti 4.05 6.96 10.64", "Ti 7.88 1.73 10.64", "O 11.47 4.35 9.52", "O 7.64 9.58 9.52", "O 6.71 0.87 9.49", "O 2.88 6.10 9.49", "O 9.06 2.59 9.49", "O 5.23 7.82 9.49", "O 2.42 1.75 8.82", "O 9.56 6.98 8.82", "O 14.27 10.44 8.81", "O 7.13 5.21 8.81", "Ti 8.35 6.09 7.73", "Ti 1.21 0.86 7.73", "Ti 7.63 9.58 7.57", "Ti 11.46 4.35 7.57", "Ti 2.86 6.09 7.56", "Ti 6.69 0.86 7.56", "Ti 5.25 7.84 7.56", "Ti 9.08 2.61 7.56", "O 5.69 9.73 7.55", "O 9.52 4.50 7.55", "O 11.90 6.25 7.54", "O 4.76 1.02 7.54", "O 11.01 2.46 7.54", "O 7.18 7.69 7.54", "O 2.42 4.20 7.53", "O 9.57 9.43 7.53", "O 3.29 7.99 7.53", "O 7.12 2.76 7.53", "O 4.80 5.93 7.51", "O 8.63 0.70 7.51", "Ti 3.52 2.56 7.45", "Ti 10.66 7.79 7.45", "Ti 13.18 9.63 7.44", "Ti 6.04 4.40 7.44", "O 4.78 3.47 6.30", "O 11.92 8.70 6.30", "O 2.40 1.73 6.29", "O 9.54 6.96 6.29", "O 7.17 5.23 6.29", "O 3.34 10.46 6.29"]}, "run_times": ["r²SCAN+rVV10 relaxation of the starting surface in our DFT code, with other functionals' single points (126 atoms): 2,396 s on 16 vCPUs (Intel Xeon).", "r²SCAN+rVV10 relaxations of a gas in our DFT code, with other functionals' single points, 5 runs (2 to 5 atoms): 143 to 1,851 s each on 8 vCPUs (AMD EPYC).", "relaxations with the treatment undone, on the learned potential PET-MAD-S (1.6): 119 s on 16 vCPUs (Intel Xeon).", "HSE06 single points in our DFT code, from r²SCAN+rVV10's states, 2 runs (126 to 132 atoms): 1,237 to 3,040 s each on 32 vCPUs (AMD EPYC 9755, Intel Xeon).", "basin hopping on the learned potentials PET-MAD-XS and PET-MAD-S (1.6), 2 runs (132 atoms): 2,992 to 3,465 s each on 16 vCPUs (AMD EPYC).", "random changes to structures, with no calculation: 13 s on 4 vCPUs (Intel Xeon).", "relaxations with a learned potential, and not DFT, 4 runs (132 atoms): 2 to 33 s each on one shared H100.", "r²SCAN+rVV10 relaxations of a coverage's candidates in our DFT code, with other functionals' single points, 2 runs (132 atoms): 665 to 4,576 s each on 16 vCPUs (AMD EPYC).", "r²SCAN+rVV10 relaxations of the surfaces that products leave behind, in our DFT code, with other functionals' single points (127 atoms): 1,333 s on 16 vCPUs (Intel Xeon 6975P-C)."]}